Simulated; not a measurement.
{"formula": "IrSn", "space_group": "P6_3/mmc", "property": "electric field gradients and quadrupole couplings", "method": {"name": "r²SCAN", "program": "dft", "known_error": "These runs use's own PAW data, which differ from the ground state's."}, "notes": ["The gradients are for atoms at rest. Vzz is the tensor's principal value of largest size. A coupling is the size of eQVzz/h, for the isotope's tabulated quadrupole moment Q (Stone, IAEA, INDC(NDS)-0833, 2021).", "Spin–orbit coupling is left out, which can move the gradients at and beside Ir and Sn. In our tests it moved some heavy elements' by next to nothing, and Bi's in Bi₂Se₃ by over half."], "caution": "Some of these results are doubtful; see the notes after them.", "structure": {"cell": {"a": 3.99, "c": 5.634}, "sites": [["Ir", "2a", 0, 0, 0], ["Sn", "2c", "1/3", "2/3", 0.25]], "relaxed_in": "r²SCAN", "starting_structure": "a calculated one from the Open Quantum Materials Database"}, "values": {"sites": {"Ir": {"Vzz_1e21_V_per_m2": -33.8, "asymmetry": 0.0, "Vzz_axis": "along c (towards a neighbouring Ir)", "isotope": "191Ir", "quadrupole_coupling_size_MHz": 666, "highest_NQR_line_MHz": 333}, "Sn": {"Vzz_1e21_V_per_m2": 6.36, "asymmetry": 0.0}}}, "ground_state": {"method": "r²SCAN", "program": "dft", "energy_above_hull_meV_per_atom": 0, "magnetic_order": "none"}, "notes_on_the_results": {"notes": ["By Löwdin's projections in the DFT code, Ir's d orbitals hold 8.23 electrons, and dxy + dx²−y² − (dxz + dyz)/2 − dz² is +0.16, with z along the axis of Vzz. These counts move charge from anions to cations, so they compare only between sites with like neighbours, and to about 0.03 electron. A positive imbalance makes Vzz more positive, but uneven p orbitals, which aren't counted, often outweigh it.", "The gradient at Ir is less sure than the known error says.", "At Sn, a coarser mesh of k-points may change the gradient by up to a quarter, or by 0.04 × 10²¹ V/m² where it is small.", "The remaining notes are on the crystal's structure and ground state.", "The crystal's relaxation began in space group Pnma with 8 atoms in the primitive cell, and ended within 0.03 Å of the higher symmetry of space group P6_3/mmc."]}, "run_times": {"this_property": ["r²SCAN single point with electric field gradients (4 atoms, 15,680 k-points): 98 s on 4 vCPUs (Intel Xeon).", "r²SCAN single point with electric field gradients on a coarser k-mesh as a check (4 atoms, 6,615 k-points): 28 s on 4 vCPUs (Intel Xeon).", "r²SCAN single point (4 atoms, 3,468 k-points): 19 s on 4 vCPUs (Intel Xeon).", "Together these used 9.7 vCPU-minutes."]}}